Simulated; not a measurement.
{"formula": "Hf0.633Zr0.367S3", "space_group": "P2_1/m", "property": "random alloy", "of": {"alloy": "Hf1-xZrxS3", "x": 0.367}, "method": {"name": "r²SCAN+rVV10 on a special quasirandom cell of 120 atoms, at 0 K and without the entropy of mixing; the gap is HSE06's without spin–orbit coupling, self-consistent on one k-point, plus what a dense mesh adds in the end members, and with degenerate band edges averaged", "program": "The DFT code, and icet 4.0 for the arrangement", "known_error": "In our tests on 150 semiconductors to which it gave 1 to 4 eV, HSE06 missed the measured gap by 0.3 eV on average, and was up to about 1 eV too narrow in ionic ones; in 15 alloys, mostly of tetrahedral semiconductors, its bowing was 0.2 eV off on average."}, "notes": ["The distances are means over each shared site's 8 nearest atoms.", "The formation energy is relative to hcp Hf, ω-Zr (lower in r²SCAN+rVV10 than its usual form) and orthorhombic S₈.", "Coordinates of k are in the reciprocal axes of the conventional cell."], "structure": {"cell": {"a": 5.121, "b": 3.611, "c": 8.999, "beta": 97.39}, "sites": [[{"Hf": 0.633, "Zr": 0.367}, "2e", 0.2152, 0.25, 0.3454], ["S", "2e", 0.0288, 0.25, 0.8278], ["S", "2e", 0.6242, 0.25, 0.8306], ["S", "2e", 0.7376, 0.25, 0.4463]], "relaxed_in": "r²SCAN+rVV10", "starting_structure": "one between the relaxed HfS3 and ZrS3, both begun in the structure of HfS3, which is a calculated one from the Materials Project"}, "values": {"band_gap_eV": 1.96, "band_gap_with_spin_orbit_eV": 1.96, "gap_type": "indirect", "valence_top_at": "near k = (0.2, 0, −0.05)", "conduction_bottom_at": "zone-boundary point k = (0, 0, 0.5)", "least_direct_gap_eV": 2.03, "gaps_to_the_conduction_edge_at_other_points_eV": {"Γ": 2.0, "zone-boundary point k = (0.5, 0, 0)": 2.34, "zone-boundary point k = (0.5, 0, −0.5)": 2.44}, "bowing_at_this_x_eV": 0.05, "end_members_gaps_in_this_structure_eV": {"HfS3": 1.97, "ZrS3": 1.98}, "mixing_energy_meV_per_atom": 0.1, "interaction_parameter_eV_per_shared_site": 0.002, "formation_energy_eV_per_atom": -1.41, "density_g_per_cm3": 4.88, "volume_Å3_per_atom": 20.63, "volume_above_vegards_law_percent": 0.1, "mean_nearest_neighbour_distances_Å": {"Hf–S": 2.62, "Zr–S": 2.64}}, "ground_state": {"method": "r²SCAN+rVV10", "program": "dft", "energy_above_hull_meV_per_atom": 0}, "notes_on_the_results": {"notes": ["The structure is the supercell's average, in HfS3's symmetry, and the atoms lie up to 0.04 Å from its sites. A learned potential took the relaxation's first steps, and DFT finished it."]}, "run_times": {"this_property": ["r²SCAN+rVV10 single point, 2 runs (8 atoms): 5 s (40 k-points) and 16 s (60 k-points, spin-polarised) on 4 vCPUs.", "r²SCAN+rVV10 relaxation, 2 runs (8 atoms): 10 s (60 k-points, 7 steps) and 31 s (252 k-points, 4 steps) on 4 vCPUs (Intel Xeon).", "r²SCAN+rVV10 single point with band energies (8 atoms, 60 k-points, bands at 126 k-points): 14 s on 16 vCPUs (Intel Xeon).", "r²SCAN+rVV10 single point with band energies, 2 runs (8 atoms, 60 k-points): 8 s (bands at 32 k-points) and 17 s (bands at 11 k-points) on 4 vCPUs.", "r²SCAN+rVV10+SOC single point with band energies (8 atoms, 40 k-points, bands at 12 k-points): 23 s on 4 vCPUs (Intel Xeon Platinum 8488C).", "The learned potential PET-MAD, first guess at the structure, which DFT may not use (8 atoms): 11 s on 4 vCPUs (AMD EPYC).", "r²SCAN+rVV10 single point, 3 runs (8 atoms): from 5 s (120 k-points) to 7 s (60 k-points, spin-polarised) on 4 vCPUs (AMD EPYC), summing to 18 s.", "r²SCAN+rVV10 relaxation (8 atoms, 60 k-points, 8 steps): 9 s on 4 vCPUs (AMD EPYC).", "r²SCAN+rVV10 relaxation, 2 runs: 6 s (8 atoms, 210 k-points, 3 steps) and 1.9 min (120 atoms, 2×2×2 k-mesh, 7 steps) on 16 vCPUs (AMD EPYC).", "r²SCAN+rVV10 single point with band energies, 2 runs: 3 s (8 atoms, 60 k-points, bands at 125 k-points) and 26 s (120 atoms, 1 k-point, bands at 5 k-points) on 16 vCPUs (AMD EPYC).", "r²SCAN+rVV10 single point with band energies, 4 runs (8 atoms): from 3 s (60 k-points, bands at 10 k-points) to 4 s (60 k-points, bands at 38 k-points) on 4 vCPUs (AMD EPYC), summing to 13 s.", "The learned potential PET-MAD, relaxations of the shaken end members, with the choice of their supercell (120 atoms): 53 s on 4 vCPUs (AMD EPYC).", "HSE06 single point with band energies, 4 runs (8 atoms, bands at 5 k-points): from 10 s to 30 s (both of those: 15 k-points) on 16 vCPUs, summing to 77 s.", "icet and the learned potential PET-MAD, search for a special quasirandom structure, and its relaxation to start DFT from (120 atoms): 43 s on 4 vCPUs (AMD EPYC).", "r²SCAN+rVV10+SOC single point with band energies, 2 runs (8 atoms, 15 k-points, bands at 5 k-points): 5 to 7 s each on 4 vCPUs (AMD EPYC).", "HSE06 single point with unfolded bands (120 atoms, 1 k-point, bands at 5 k-points): 71 min on 32 vCPUs (Intel Xeon).", "Together these used 39 vCPU-hours.", "Of these, the runs added for a random alloy's supercell (methods run: r²SCAN+rVV10, a learned potential, HSE06, r²SCAN+rVV10+SOC) used 39 vCPU-hours.", "A calculation may also rest on runs that weren't added for it.", "Its runs, timed or not, include those on its pure end members."]}}